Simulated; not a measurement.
{"material": "amorphous SiO₂/largely crystalline HfO₂ with an oxide layer of 75% Ba and 25% Yb", "family": "dipole layers between amorphous silica and largely crystalline hafnia", "design": {"dopant": "Yb", "codopant": "Ba", "share": 75}, "added_cations_1e14_per_cm2": {"Ba": 5.44, "Yb": 1.81}, "method": "Learned potentials made this structure. NEP89 quenched the two films, and PET-MAD relaxed them, and then, with every mass set to 25 u, melted the middle of the stack at 5000 K, held it at 3200 K for 4.5 ps, cooled it to 1400 K in 9 ps and then to 100 K, and relaxed it. r²SCAN in VASP at 420 eV (PAW, Γ point, dipole correction) then relaxed it for up to 12 steps, towards 0.12 eV/Å. Atoms tagged 0 stayed where the potentials put them, and those tagged 2 moved as one body. A threshold shift is the vacuum step of a blank, which is the same stack with a layer of HfO₂, less this stack's. The learned potential is poor for open 4f shells, so it melted Lu in place of Yb, and only the DFT relaxation tells the two apart. There Yb is trivalent, with its 4f electrons held in the core, so their levels are left out of the gap. Our DFT code has no PAW file of Eu, Gd or Yb with 4f in the core, so VASP calculated these cells. The undoped ones are our DFT code's.", "check_against_measurements": "This method missed its check: for six elements, differences between mean shifts were 0.32 V off, where 0.25 was allowed and predicting no change gives 0.44. That supports a large change's direction, and not its size. The other quantities are unchecked. No measured shift was compared for Ba. No measured shift was compared for Yb.", "limits": "There is no silicon channel, gate metal or fixed charge, and the layer was put at the interface by hand. The potentials have no explicit long-range electrostatics. PET-MAD's energies favour large dipoles more than r²SCAN's do, so it probably exaggerates differences between layers. The slab's free faces can set its gap. The melt's height is fixed by an assumed volume for each oxide, which the added thickness mostly repeats.", "note": "This is one small glass. Its step scatters from glass to glass by 0.6 to 1.2 V, depending on the layer, so only the mean of many is a prediction. A state's shares are of its weight inside VASP's PAW spheres, and another division would give other shares.", "zero_of_the_shifts": "The blank only adds HfO₂ to HfO₂, which should shift nothing, yet its vacuum step lies 0.26 ± 0.05 V from that of the stack with no layer, for an unknown cause. So the zero of these shifts is unsure by about that much, and those from the blank were mostly more negative than the measured ones.", "threshold_shift_of_all_cells_V": {"mean": -1.179, "standard_error": 0.086, "cells": 127, "mean_from_the_stack_with_no_layer": -0.911}, "r2SCAN": {"vacuum_step_hafnia_less_silica_eV": -0.586, "slab_gap_eV": 3.8, "highest_filled_state_shares": {"O": 0.91, "Si": 0.0, "Hf": 0.09, "Yb": 0.0, "Ba": 0.01}, "lowest_empty_state_shares": {"O": 0.26, "Si": 0.0, "Hf": 0.67, "Yb": 0.01, "Ba": 0.06}, "threshold_shift_V": -0.504, "largest_force_left_eV_per_angstrom": 0.199, "dopants": {"Ba": {"effective_coordination_number": 5.16, "oxygen_bond_angstrom": 2.691, "share_of_its_oxygens_on_Si": 0.5, "share_of_its_oxygens_on_Hf": 0.58}, "Yb": {"effective_coordination_number": 5.45, "oxygen_bond_angstrom": 2.202, "share_of_its_oxygens_on_Si": 0.36, "share_of_its_oxygens_on_Hf": 0.64}}, "Si_O_Si_bridges": 43, "oxygens_on_one_Si": 10, "O_O_bonds": 0}, "structure_from_the_learned_potentials": {"cell_angstrom": [10.5, 10.5, 30.0], "elements": "O O O Si O O Si Si O O O O O O Si O O Si Si O O O Si O O Si Si Si Si O O O Si Si O O O O O O O O O Si O Si O O O O O O Si Si Si O Si O Si O Si O O Si O Si Si O O O O O O O Hf Hf O O O Hf O O O Hf O Hf Hf O O O O Hf O Hf O O Hf O Hf O Hf O O Hf O Hf O O O O O O Hf O O O O Hf Hf Hf O O O O O Hf O Hf O O O Hf Hf Hf O O Hf O Hf O O O O O Yb O O O O Yb O Ba Ba O O Ba O Ba Ba Ba O", "tags": "01010100010011000111100111110000001010000111001100110011100000001111001121211112211112222111111121111222212212222111221122211112121121122122112111111111111111111", "positions_angstrom": [[1.491, 1.993, 9.002], [2.086, 4.14, 10.365], [9.067, 2.102, 5.496], [5.112, 0.182, 13.477], [9.126, 8.83, 7.654], [7.776, 7.223, 16.875], [10.117, 4.784, 8.378], [3.852, 3.66, 6.665], [1.049, 8.034, 7.721], [4.893, 8.145, 10.649], [8.272, 7.332, 5.654], [5.706, 0.946, 8.223], [7.296, 2.197, 9.875], [0.269, 10.135, 9.341], [5.2, 6.271, 7.28], [8.322, 10.027, 5.459], [3.523, 3.583, 8.225], [0.598, 1.082, 10.035], [3.317, 4.148, 13.824], [0.25, 3.803, 12.381], [8.536, 8.949, 12.062], [2.605, 4.09, 5.753], [10.39, 8.672, 8.656], [1.51, 0.972, 11.406], [1.108, 6.104, 11.633], [8.352, 2.386, 11.118], [7.525, 10.14, 11.67], [0.735, 4.59, 11.114], [1.323, 4.971, 6.127], [8.034, 4.657, 5.85], [4.728, 7.453, 6.274], [4.507, 6.543, 8.727], [7.152, 0.854, 8.974], [3.943, 8.838, 6.57], [2.394, 7.867, 10.27], [4.949, 4.838, 6.575], [10.062, 4.784, 9.97], [9.481, 3.463, 7.674], [6.614, 1.457, 5.777], [8.233, 0.871, 7.755], [0.058, 4.29, 5.388], [7.326, 10.129, 10.043], [2.895, 2.76, 13.044], [3.885, 7.908, 9.452], [1.112, 4.947, 7.756], [1.286, 8.006, 6.108], [9.78, 1.926, 10.422], [3.659, 2.147, 10.534], [4.82, 10.1, 6.143], [6.773, 6.34, 7.541], [8.046, 3.719, 11.906], [10.235, 7.678, 9.931], [9.26, 3.594, 6.057], [5.319, 1.043, 6.633], [2.723, 2.963, 9.463], [0.633, 8.496, 12.306], [2.944, 1.592, 11.897], [9.29, 6.03, 7.738], [9.034, 8.709, 6.029], [0.013, 8.662, 5.38], [8.076, 6.075, 6.657], [2.578, 8.879, 5.72], [1.52, 6.485, 5.63], [8.101, 0.973, 6.132], [6.179, 9.89, 12.527], [0.97, 7.576, 10.99], [9.647, 8.299, 13.097], [9.293, 6.727, 13.064], [3.565, 8.89, 8.149], [4.25, 2.17, 6.237], [3.754, 0.349, 12.553], [8.101, 1.087, 12.155], [6.927, 5.361, 23.914], [8.864, 9.76, 18.496], [4.215, 5.598, 24.014], [4.605, 9.13, 20.137], [7.53, 10.071, 16.326], [2.899, 8.907, 19.187], [9.981, 4.913, 18.536], [4.331, 1.696, 24.053], [8.239, 0.247, 24.056], [9.892, 3.876, 15.651], [7.509, 4.081, 20.75], [8.56, 8.718, 20.144], [5.729, 8.808, 17.981], [6.996, 7.289, 23.227], [1.433, 3.554, 22.444], [5.293, 7.311, 24.446], [0.013, 3.479, 24.033], [7.65, 7.068, 19.653], [2.484, 2.289, 18.123], [8.848, 5.206, 16.756], [6.794, 9.849, 20.246], [1.515, 7.57, 19.189], [8.334, 1.249, 21.749], [0.476, 8.278, 17.622], [9.589, 9.069, 23.849], [2.372, 6.702, 21.034], [3.771, 5.323, 20.193], [7.447, 4.964, 18.31], [6.395, 3.325, 18.963], [8.055, 8.047, 24.62], [8.342, 6.171, 22.082], [9.205, 5.098, 23.607], [5.722, 1.945, 22.62], [3.329, 1.95, 19.816], [2.745, 2.105, 22.971], [4.925, 5.386, 22.199], [7.797, 1.846, 18.992], [2.361, 5.011, 23.45], [3.01, 10.488, 24.213], [8.514, 9.002, 22.138], [6.417, 3.867, 22.465], [4.035, 3.842, 15.281], [3.482, 9.537, 21.866], [2.393, 3.764, 20.642], [10.288, 6.758, 24.093], [4.204, 8.925, 23.683], [6.047, 6.662, 18.293], [6.832, 0.21, 18.253], [4.662, 3.646, 24.528], [5.523, 0.006, 24.173], [8.05, 3.286, 23.512], [7.291, 4.538, 15.5], [10.196, 7.409, 20.275], [8.921, 5.537, 20.165], [4.96, 4.922, 18.552], [9.416, 1.79, 23.39], [5.114, 6.618, 16.436], [0.237, 0.341, 24.0], [1.989, 0.721, 20.533], [5.599, 5.352, 14.992], [6.859, 0.106, 22.547], [9.371, 8.462, 16.528], [4.944, 7.096, 19.956], [2.908, 7.339, 23.909], [1.718, 0.209, 22.48], [2.534, 5.993, 18.652], [1.325, 6.816, 22.702], [5.83, 8.76, 22.28], [0.359, 1.876, 21.946], [10.48, 5.013, 21.87], [0.867, 8.785, 22.816], [4.935, 3.273, 20.408], [6.16, 8.459, 15.728], [10.003, 6.548, 15.837], [4.493, 5.069, 13.153], [9.622, 8.999, 14.552], [4.743, 0.553, 19.325], [10.458, 5.153, 13.983], [5.611, 1.52, 14.139], [7.975, 2.01, 14.821], [7.221, 6.115, 11.533], [5.912, 1.998, 17.442], [2.054, 5.09, 14.214], [3.906, 1.29, 16.229], [6.153, 7.005, 14.023], [3.754, 7.729, 12.84], [1.865, 4.487, 16.912], [10.198, 1.757, 19.462], [4.666, 9.598, 14.63]]}, "structure_after_r2SCAN": {"cell_angstrom": [10.5, 10.5, 30.0], "elements": "O O O Si O O Si Si O O O O O O Si O O Si Si O O O Si O O Si Si Si Si O O O Si Si O O O O O O O O O Si O Si O O O O O O Si Si Si O Si O Si O Si O O Si O Si Si O O O O O O O Hf Hf O O O Hf O O O Hf O Hf Hf O O O O Hf O Hf O O Hf O Hf O Hf O O Hf O Hf O O O O O O Hf O O O O Hf Hf Hf O O O O O Hf O Hf O O O Hf Hf Hf O O Hf O Hf O O O O O Yb O O O O Yb O Ba Ba O O Ba O Ba Ba Ba O", "tags": "01010100010011000111100111110000001010000111001100110011100000001111001121211112211112222111111121111222212212222111221122211112121121122122112111111111111111111", "positions_angstrom": [[1.491, 1.993, 9.002], [2.152, 4.135, 10.347], [9.067, 2.102, 5.496], [5.134, 0.025, 13.374], [9.126, 8.83, 7.654], [7.859, 7.066, 16.736], [10.117, 4.784, 8.378], [3.852, 3.66, 6.665], [1.049, 8.034, 7.721], [4.88, 8.127, 10.662], [8.272, 7.332, 5.654], [5.706, 0.946, 8.223], [7.292, 2.196, 9.872], [0.277, 10.126, 9.312], [5.2, 6.271, 7.28], [8.322, 10.027, 5.459], [3.523, 3.583, 8.225], [0.597, 1.063, 10.019], [3.349, 4.019, 13.725], [0.309, 3.694, 12.307], [8.657, 8.983, 12.005], [2.605, 4.09, 5.753], [10.39, 8.672, 8.656], [1.518, 0.893, 11.369], [1.116, 6.055, 11.616], [8.359, 2.382, 11.113], [7.581, 10.114, 11.632], [0.781, 4.539, 11.078], [1.323, 4.971, 6.127], [8.034, 4.657, 5.85], [4.728, 7.453, 6.274], [4.507, 6.543, 8.727], [7.152, 0.854, 8.974], [3.943, 8.838, 6.57], [2.395, 7.801, 10.222], [4.949, 4.838, 6.575], [10.094, 4.753, 9.96], [9.481, 3.463, 7.674], [6.614, 1.457, 5.777], [8.233, 0.871, 7.755], [0.058, 4.29, 5.388], [7.356, 10.111, 10.01], [2.927, 2.608, 13.0], [3.885, 7.902, 9.452], [1.112, 4.947, 7.756], [1.286, 8.006, 6.108], [9.769, 1.883, 10.4], [3.677, 2.067, 10.488], [4.82, 10.1, 6.143], [6.773, 6.34, 7.541], [8.082, 3.728, 11.888], [10.244, 7.66, 9.919], [9.26, 3.594, 6.057], [5.319, 1.043, 6.633], [2.749, 2.93, 9.458], [0.711, 8.449, 12.29], [2.977, 1.461, 11.84], [9.29, 6.03, 7.738], [9.034, 8.709, 6.029], [0.013, 8.662, 5.38], [8.076, 6.075, 6.657], [2.578, 8.879, 5.72], [1.52, 6.485, 5.63], [8.101, 0.973, 6.132], [6.255, 9.764, 12.469], [0.988, 7.527, 10.964], [9.715, 8.269, 13.043], [9.321, 6.709, 12.988], [3.565, 8.89, 8.149], [4.25, 2.17, 6.237], [3.787, 0.189, 12.432], [8.091, 1.078, 12.132], [7.054, 5.13, 23.692], [8.95, 9.527, 18.259], [4.342, 5.367, 23.792], [4.706, 8.916, 19.922], [7.493, 9.941, 16.172], [3.001, 8.681, 19.006], [10.092, 4.787, 18.332], [4.458, 1.465, 23.832], [8.366, 0.016, 23.834], [9.929, 3.744, 15.51], [7.636, 3.861, 20.542], [8.645, 8.519, 19.938], [5.81, 8.597, 17.849], [7.123, 7.058, 23.006], [1.559, 3.323, 22.223], [5.42, 7.08, 24.225], [0.139, 3.248, 23.812], [7.729, 6.872, 19.501], [2.57, 2.089, 17.98], [8.904, 5.077, 16.614], [6.908, 9.671, 20.058], [1.623, 7.348, 18.978], [8.479, 1.002, 21.526], [0.627, 8.13, 17.413], [9.716, 8.838, 23.628], [2.465, 6.477, 20.805], [3.873, 5.128, 19.995], [7.555, 4.789, 18.155], [6.509, 3.146, 18.785], [8.182, 7.816, 24.399], [8.469, 5.94, 21.861], [9.332, 4.867, 23.386], [5.849, 1.714, 22.399], [3.451, 1.744, 19.646], [2.872, 1.874, 22.75], [5.052, 5.154, 21.978], [7.911, 1.647, 18.764], [2.487, 4.78, 23.229], [3.136, 10.257, 23.992], [8.641, 8.771, 21.917], [6.544, 3.636, 22.244], [4.083, 3.725, 15.176], [3.606, 9.32, 21.653], [2.53, 3.552, 20.439], [10.415, 6.527, 23.872], [4.331, 8.694, 23.462], [6.144, 6.469, 18.144], [6.883, 0.048, 18.087], [4.789, 3.415, 24.307], [5.65, -0.225, 23.952], [8.177, 3.054, 23.29], [7.326, 4.416, 15.389], [10.282, 7.228, 20.034], [9.019, 5.346, 19.976], [5.088, 4.72, 18.398], [9.543, 1.559, 23.169], [5.188, 6.443, 16.309], [0.364, 0.11, 23.779], [2.121, 0.506, 20.33], [5.634, 5.188, 14.872], [6.986, -0.126, 22.326], [9.465, 8.3, 16.425], [5.031, 6.892, 19.78], [3.035, 7.108, 23.688], [1.845, -0.022, 22.258], [2.671, 5.801, 18.431], [1.451, 6.585, 22.48], [5.956, 8.529, 22.059], [0.489, 1.657, 21.739], [10.612, 4.792, 21.653], [0.993, 8.554, 22.595], [5.073, 3.024, 20.214], [6.198, 8.29, 15.629], [10.072, 6.412, 15.688], [4.515, 4.926, 13.023], [9.721, 8.952, 14.505], [4.843, 0.339, 19.087], [10.47, 5.072, 13.884], [5.603, 1.382, 14.023], [7.943, 1.86, 14.835], [7.169, 6.117, 11.542], [6.0, 1.849, 17.257], [2.082, 4.965, 14.102], [3.944, 1.11, 16.098], [6.177, 6.85, 13.905], [3.704, 7.553, 12.835], [1.869, 4.259, 16.781], [10.299, 1.503, 19.295], [4.7, 9.427, 14.518]]}, "run_times": ["melt and quench of 2 cells with the learned potential PET-MAD, 64 runs (161 atoms): 2,278 to 5,481 s each on 4 vCPUs (AMD EPYC, Intel Xeon).", "r²SCAN relaxation in VASP, 127 runs (161 atoms): 1,347 to 9,140 s each on 16 vCPUs (AMD EPYC, Intel Xeon).", "HSE06 single point in VASP, 4 runs (161 atoms): 1,898 to 2,344 s each on 16 vCPUs (AMD EPYC)."]}